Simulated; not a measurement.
{"material": "amorphous SiO₂/largely crystalline HfO₂ with an oxide layer of 75% Li and 25% Ba", "family": "dipole layers between amorphous silica and largely crystalline hafnia", "design": {"dopant": "Li", "codopant": "Ba", "share": 25}, "added_cations_1e14_per_cm2": {"Ba": 1.81, "Li": 5.44}, "method": "Learned potentials made this structure. NEP89 quenched the two films, and PET-MAD relaxed them, and then, with every mass set to 25 u, melted the middle of the stack at 5000 K, held it at 3200 K for 4.5 ps, cooled it to 1400 K in 9 ps and then to 100 K, and relaxed it. r²SCAN at 500 eV (PAW, Γ point, dipole correction) then relaxed it for up to 12 steps, towards 0.12 eV/Å. Atoms tagged 0 stayed where the potentials put them, and those tagged 2 moved as one body. The undoped stacks' and crystalline oxides' values were calculated beforehand in the DFT code, with the same PAW files. A threshold shift is the vacuum step of a blank, which is the same stack with a layer of HfO₂, less this stack's.", "check_against_measurements": "This method missed its check: for six elements, differences between mean shifts were 0.32 V off, where 0.25 was allowed and predicting no change gives 0.44. That supports a large change's direction, and not its size. The other quantities are unchecked. No measured shift was compared for Ba. No measured shift was compared for Li.", "limits": "There is no silicon channel, gate metal or fixed charge, and the layer was put at the interface by hand. The potentials have no explicit long-range electrostatics. PET-MAD's energies favour large dipoles more than r²SCAN's do, so it probably exaggerates differences between layers. The slab's free faces can set its gap. The melt's height is fixed by an assumed volume for each oxide, which the added thickness mostly repeats.", "note": "This is one small glass. Its step scatters from glass to glass by 0.6 to 1.2 V, depending on the layer, so only the mean of many is a prediction. A state's shares are as the DFT code divides it among the atoms, and another division would give other shares.", "zero_of_the_shifts": "The blank only adds HfO₂ to HfO₂, which should shift nothing, yet its vacuum step lies 0.26 ± 0.05 V from that of the stack with no layer, for an unknown cause. So the zero of these shifts is unsure by about that much, and those from the blank were mostly more negative than the measured ones.", "threshold_shift_of_all_cells_V": {"mean": -1.077, "standard_error": 0.077, "cells": 126, "mean_from_the_stack_with_no_layer": -0.805}, "r2SCAN": {"vacuum_step_hafnia_less_silica_eV": 0.719, "slab_gap_eV": 3.563, "highest_filled_state_shares": {"O": 0.95, "Si": 0.0, "Hf": 0.04, "Li": 0.0, "Ba": 0.0}, "lowest_empty_state_shares": {"O": 0.68, "Si": 0.26, "Hf": 0.0, "Li": 0.04, "Ba": 0.01}, "threshold_shift_V": -1.726, "largest_force_left_eV_per_angstrom": 0.273, "dopants": {"Ba": {"effective_coordination_number": 5.63, "oxygen_bond_angstrom": 2.697, "share_of_its_oxygens_on_Si": 0.67, "share_of_its_oxygens_on_Hf": 0.58}, "Li": {"effective_coordination_number": 2.85, "oxygen_bond_angstrom": 1.926, "share_of_its_oxygens_on_Si": 0.69, "share_of_its_oxygens_on_Hf": 0.5}}, "Si_O_Si_bridges": 42, "oxygens_on_one_Si": 12, "O_O_bonds": 0}, "structure_from_the_learned_potentials": {"cell_angstrom": [10.5, 10.5, 28.0], "elements": "O Si O Si O O O O O O Si O Si O O O O Si O Si O O O Si O O Si O O O O Si Si Si O O Si O Si O O O O O O O Si Si Si O Si O Si Si O Si O O O O Si O Si Si O O O O O O Si O O Hf O O Hf Hf Hf Hf O Hf O O Hf O Hf Hf Hf Hf O Hf O O O Hf O O Hf Hf O O O O O O O O O O O Hf Hf O O O O O Hf O Hf Hf O Hf Hf O O O Hf O O O O O O O Hf O O O O O O O Li Li Ba O O Li Ba O O Li O Li Li", "tags": "0111001110100100101001000110011000001110001100011101000001111011111110112112122221121222211112211221122221221212112122212112111222211211111212111111111111111", "positions_angstrom": [[3.092, 1.121, 7.784], [8.599, 8.554, 11.029], [4.819, 6.334, 10.357], [5.375, 8.58, 14.006], [2.183, 6.984, 5.993], [3.866, 6.94, 8.033], [0.021, 3.919, 9.731], [9.654, 8.41, 9.738], [1.972, 2.357, 9.715], [9.058, 6.115, 8.702], [2.759, 9.664, 11.078], [5.565, 9.463, 7.626], [1.804, 0.98, 8.749], [0.295, 6.354, 10.77], [3.583, 2.873, 5.97], [0.832, 9.074, 6.631], [7.887, 7.019, 11.401], [8.568, 6.41, 7.192], [1.934, 10.187, 9.696], [7.041, 9.083, 8.187], [3.903, 4.361, 8.267], [1.955, 8.3, 11.516], [1.005, 6.893, 8.304], [4.42, 4.039, 6.753], [9.868, 6.897, 6.302], [4.212, 9.338, 10.436], [8.811, 1.164, 11.947], [9.535, 0.22, 5.623], [8.294, 2.97, 8.252], [10.219, 1.213, 12.758], [2.931, 0.169, 12.288], [8.001, 0.454, 6.156], [0.483, 0.132, 6.358], [3.167, 1.306, 6.179], [6.786, 10.088, 5.418], [8.024, 4.979, 6.569], [2.079, 5.056, 13.193], [6.155, 5.083, 12.093], [7.742, 5.368, 11.725], [7.524, 7.674, 7.433], [7.779, 2.079, 5.977], [0.487, 0.898, 7.805], [7.11, 8.882, 9.787], [8.59, 4.863, 12.986], [7.997, 10.326, 7.685], [5.934, 3.531, 6.959], [3.774, 6.914, 6.389], [8.99, 3.326, 9.723], [1.562, 3.863, 10.336], [3.907, 8.434, 14.614], [7.532, 3.424, 6.901], [3.604, 5.544, 12.742], [3.947, 5.738, 9.14], [5.308, 9.598, 6.028], [4.627, 8.132, 5.677], [0.841, 7.464, 6.78], [4.285, 0.281, 5.611], [8.986, 1.892, 10.489], [7.653, 2.033, 12.738], [5.366, 7.573, 12.596], [10.285, 1.639, 14.365], [4.343, 5.45, 5.925], [10.27, 6.939, 9.38], [4.924, 6.113, 12.044], [8.018, 4.408, 10.442], [1.106, 6.407, 13.184], [1.62, 3.986, 11.999], [2.558, 5.152, 9.94], [8.314, 10.108, 11.613], [1.712, 0.873, 5.546], [0.697, 7.402, 11.959], [5.836, 10.066, 13.61], [3.681, 2.936, 20.575], [6.63, 8.004, 17.13], [2.637, 9.851, 16.974], [8.882, 8.182, 22.53], [1.256, 8.172, 17.432], [10.178, 2.931, 22.158], [2.267, 8.184, 21.057], [4.93, 2.932, 22.16], [6.402, 9.932, 20.768], [6.385, 4.596, 16.965], [7.722, 9.676, 16.857], [8.931, 6.431, 20.572], [9.002, 9.947, 18.354], [8.881, 1.184, 22.53], [10.178, 6.431, 22.158], [10.18, 9.93, 22.159], [7.515, 1.182, 21.054], [1.423, 4.841, 16.946], [2.546, 8.13, 18.984], [3.9, 2.942, 18.336], [4.936, 1.21, 18.284], [8.93, 9.93, 20.573], [3.632, 8.184, 22.533], [8.095, 3.244, 14.454], [0.126, 6.544, 16.718], [3.632, 4.688, 22.534], [2.266, 4.685, 21.058], [3.981, 6.404, 18.464], [10.104, 3.28, 14.574], [0.823, 4.682, 22.58], [3.632, 1.185, 22.532], [8.882, 4.683, 22.531], [1.153, 6.434, 20.769], [7.902, 3.141, 16.669], [8.932, 2.932, 20.572], [6.075, 8.181, 22.578], [0.078, 9.751, 16.94], [6.404, 2.931, 20.769], [2.216, 2.896, 16.948], [4.93, 9.931, 22.159], [1.334, 0.958, 17.082], [7.768, 8.124, 18.909], [6.074, 1.181, 22.581], [5.039, 4.649, 18.739], [1.153, 2.932, 20.771], [1.153, 9.934, 20.77], [7.516, 4.682, 21.054], [6.808, 4.651, 14.984], [2.265, 1.183, 21.058], [9.213, 6.309, 18.435], [7.887, 6.399, 16.939], [7.515, 8.182, 21.055], [3.923, 10.081, 18.537], [2.475, 4.806, 18.753], [7.85, 1.137, 18.97], [3.681, 9.933, 20.574], [4.929, 6.431, 22.158], [6.402, 6.431, 20.768], [3.682, 6.434, 20.574], [7.774, 4.672, 18.897], [5.268, 6.371, 16.839], [0.824, 8.182, 22.582], [2.626, 6.549, 16.896], [6.555, 8.039, 15.017], [8.835, 2.859, 18.414], [4.81, 3.397, 16.567], [10.209, 1.4, 18.125], [0.824, 1.181, 22.582], [10.274, 4.457, 18.101], [6.074, 4.68, 22.58], [5.038, 8.388, 18.328], [2.441, 1.143, 18.915], [3.874, 6.799, 15.493], [2.849, 9.956, 14.056], [8.92, 6.84, 14.564], [1.145, 1.101, 15.044], [8.828, 1.198, 14.946], [5.63, 8.234, 10.755], [5.37, 0.985, 11.739], [2.174, 4.612, 14.744], [10.278, 8.075, 18.773], [3.918, 9.104, 8.694], [9.855, 8.253, 12.296], [7.456, 10.434, 15.116], [3.372, 3.262, 15.393]]}, "structure_after_r2SCAN": {"cell_angstrom": [10.5, 10.5, 28.0], "elements": "O Si O Si O O O O O O Si O Si O O O O Si O Si O O O Si O O Si O O O O Si Si Si O O Si O Si O O O O O O O Si Si Si O Si O Si Si O Si O O O O Si O Si Si O O O O O O Si O O Hf O O Hf Hf Hf Hf O Hf O O Hf O Hf Hf Hf Hf O Hf O O O Hf O O Hf Hf O O O O O O O O O O O Hf Hf O O O O O Hf O Hf Hf O Hf Hf O O O Hf O O O O O O O Hf O O O O O O O Li Li Ba O O Li Ba O O Li O Li Li", "tags": "0111001110100100101001000110011000001110001100011101000001111011111110112112122221121222211112211221122221221212112122212112111222211211111212111111111111111", "positions_angstrom": [[3.092, 1.121, 7.784], [8.713, 8.502, 11.051], [4.909, 6.232, 10.29], [5.16, 8.31, 13.905], [2.183, 6.984, 5.993], [3.866, 6.94, 8.033], [0.058, 3.915, 9.524], [9.709, 8.384, 9.731], [1.994, 2.358, 9.65], [9.058, 6.115, 8.702], [2.759, 9.63, 11.074], [5.565, 9.463, 7.626], [1.804, 0.98, 8.749], [0.28, 6.274, 10.76], [3.583, 2.873, 5.97], [0.832, 9.074, 6.631], [8.0, 7.006, 11.501], [8.568, 6.41, 7.192], [1.945, 10.184, 9.688], [7.041, 9.083, 8.187], [3.903, 4.361, 8.267], [2.062, 8.158, 11.352], [1.005, 6.893, 8.304], [4.42, 4.039, 6.753], [9.868, 6.897, 6.302], [4.254, 9.495, 10.462], [8.838, 1.122, 11.788], [9.535, 0.22, 5.623], [8.294, 2.97, 8.252], [10.235, 1.335, 12.584], [2.778, 0.04, 12.367], [8.001, 0.454, 6.156], [0.483, 0.132, 6.358], [3.167, 1.306, 6.179], [6.786, 10.088, 5.418], [8.024, 4.979, 6.569], [2.116, 4.847, 13.028], [6.249, 5.099, 12.074], [7.843, 5.345, 11.827], [7.524, 7.674, 7.433], [7.779, 2.079, 5.977], [0.487, 0.898, 7.805], [7.135, 8.824, 9.766], [8.581, 4.846, 13.172], [7.997, 10.326, 7.685], [5.934, 3.531, 6.959], [3.774, 6.914, 6.389], [9.046, 3.31, 9.685], [1.559, 3.861, 10.196], [3.672, 8.176, 14.451], [7.532, 3.424, 6.901], [3.67, 5.29, 12.614], [3.947, 5.738, 9.14], [5.308, 9.598, 6.028], [4.627, 8.132, 5.677], [0.841, 7.464, 6.78], [4.285, 0.281, 5.611], [9.084, 1.828, 10.338], [7.636, 1.982, 12.491], [5.174, 7.538, 12.393], [10.227, 1.322, 14.232], [4.343, 5.45, 5.925], [10.284, 6.904, 9.38], [4.947, 6.009, 11.957], [8.199, 4.383, 10.557], [1.269, 6.28, 13.106], [1.571, 3.876, 11.827], [2.54, 5.179, 9.894], [8.41, 10.039, 11.579], [1.712, 0.873, 5.546], [0.819, 7.301, 11.917], [5.804, 9.779, 13.742], [3.283, 2.137, 20.18], [6.249, 7.197, 16.792], [2.221, 9.061, 16.634], [8.483, 7.383, 22.135], [0.887, 7.38, 17.088], [9.78, 2.132, 21.763], [1.869, 7.384, 20.662], [4.532, 2.132, 21.764], [6.004, 9.132, 20.372], [5.94, 3.807, 16.592], [7.438, 8.871, 16.442], [8.532, 5.631, 20.177], [8.648, 9.172, 17.994], [8.483, 0.385, 22.134], [9.78, 5.632, 21.762], [9.781, 9.131, 21.764], [7.117, 0.382, 20.659], [0.953, 4.045, 16.456], [2.172, 7.334, 18.614], [3.494, 2.145, 17.957], [4.544, 0.402, 17.921], [8.532, 9.131, 20.177], [3.234, 7.385, 22.138], [8.02, 3.028, 14.269], [-0.286, 5.792, 16.342], [3.234, 3.889, 22.139], [1.868, 3.885, 20.663], [3.543, 5.587, 18.07], [10.194, 2.868, 14.886], [0.424, 3.882, 22.185], [3.234, 0.386, 22.137], [8.484, 3.884, 22.136], [0.755, 5.634, 20.374], [7.625, 2.544, 16.3], [8.534, 2.133, 20.176], [5.677, 7.382, 22.183], [-0.315, 8.945, 16.477], [6.005, 2.132, 20.374], [1.854, 2.122, 16.584], [4.531, 9.132, 21.764], [0.975, 0.179, 16.775], [7.38, 7.335, 18.517], [5.676, 0.382, 22.186], [4.65, 3.847, 18.329], [0.754, 2.133, 20.376], [0.755, 9.134, 20.375], [7.118, 3.882, 20.659], [6.25, 3.709, 14.54], [1.867, 0.384, 20.663], [8.814, 5.512, 18.032], [7.514, 5.614, 16.502], [7.117, 7.383, 20.66], [3.554, 9.273, 18.16], [2.085, 4.023, 18.33], [7.467, 0.359, 18.547], [3.283, 9.134, 20.179], [4.531, 5.632, 21.763], [6.004, 5.632, 20.372], [3.283, 5.635, 20.179], [7.374, 3.892, 18.515], [4.881, 5.589, 16.453], [0.426, 7.383, 22.187], [2.218, 5.822, 16.502], [6.182, 7.345, 14.727], [8.488, 2.1, 18.061], [4.46, 2.512, 16.199], [9.823, 0.583, 17.772], [0.426, 0.382, 22.187], [9.891, 3.691, 17.764], [5.676, 3.881, 22.185], [4.646, 7.595, 17.942], [2.058, 0.365, 18.538], [3.548, 6.372, 15.183], [2.477, 9.648, 14.066], [8.822, 7.271, 14.538], [0.958, 0.414, 14.739], [8.715, 0.849, 14.578], [5.615, 8.31, 10.73], [5.153, 1.071, 12.188], [2.119, 4.128, 14.448], [9.882, 7.312, 18.394], [3.926, 9.325, 8.718], [10.028, 8.227, 12.273], [7.152, 10.334, 15.142], [3.013, 2.554, 15.062]]}, "run_times": ["melt and quench of 2 cells with the learned potential PET-MAD, 64 runs (157 atoms): 1,957 to 4,808 s each on 4 vCPUs (AMD EPYC, Intel Xeon).", "r²SCAN relaxation, 126 runs (157 atoms): 85 to 944 s each on 16 vCPUs (AMD EPYC, Intel Xeon).", "HSE06 single point, 4 runs (157 atoms): 383 to 562 s each on 16 vCPUs (AMD EPYC)."]}